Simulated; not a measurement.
{"formula": "Rb2NiPu3O12", "space_group": "P-1", "property": "electric field gradients and quadrupole couplings", "method": {"name": "r²SCAN+U (U = 2.4 eV on Ni and 1 eV on Pu)", "program": "our DFT code", "known_error": "In our tests on 74 crystals, none a known magnet or with a U, 83 quadrupole couplings lay typically 10% from the measured ones, but small ones can be far off, and in four salts with nearly degenerate d orbitals Fe's Mössbauer splittings were mostly 1.6 to 3 times too large."}, "notes": ["The gradients are for atoms at rest. Vzz is the tensor's principal value of largest size. A coupling is the size of eQVzz/h, for the isotope's tabulated quadrupole moment Q (Stone, IAEA, INDC(NDS)-0833, 2021). A site's number counts its element's sites in the structure's order.", "Spin–orbit coupling is left out, which can move the gradients at and beside Pu. In our tests it moved some heavy elements' by next to nothing, and Bi's in Bi₂Se₃ by over half.", "The gradient at Ni is less sure than the known error says. In our repeats of gradients over 0.3 × 10²¹ V/m² that passed our other checks, our DFT code's and VASP's sizes differed by over a quarter at 17 of 48 sites of Ni and 12 of 44 of Ir, against 4% of all others.", "The gradients are those of the magnetic state, whose order, uneven filling of the orbitals or slight distortion can give a site a gradient or an asymmetry that the structure's symmetry forbids. Where it makes a site's atoms differ, the largest is given. An NQR line leaves out the hyperfine field of that order, which would split it.", "The remaining notes are on the crystal's structure and ground state.", "In our tests on oxides, the gap in r²SCAN with a U missed measured ones by 0.5 eV on average, and was about as often too wide as too narrow.", "With spin–orbit coupling a gap in r²SCAN+U is usually too narrow, so it needn't be nearer the real one than the gap without.", "r²SCAN+U can choose the wrong magnetic order, or give one to a crystal that really has none.", "With a U, an order of the d orbitals can distort a crystal far more than it really does."], "caution": "Some of these results are doubtful; see the notes after them.", "structure": {"cell": {"a": 7.227, "b": 7.304, "c": 7.323, "alpha": 65.17, "beta": 64.91, "gamma": 65.2}, "sites": [["Rb", "2i", 0.3673, 0.3822, 0.358], ["Ni", "1a", 0, 0, 0], ["Pu", "1b", 0, 0, 0.5], ["Pu", "1c", 0, 0.5, 0], ["Pu", "1d", 0.5, 0, 0], ["O", "2i", 0.0441, 0.0719, 0.6902], ["O", "2i", 0.0542, 0.6611, 0.6944], ["O", "2i", 0.0693, 0.69, 0.0501], ["O", "2i", 0.3029, 0.9367, 0.3541], ["O", "2i", 0.3171, 0.9503, 0.9239], ["O", "2i", 0.3328, 0.3194, 0.9356]], "relaxed_in": "r²SCAN+U (U = 2.4 eV on Ni and 1 eV on Pu)", "starting_structure": "a calculated one from the Alexandria database"}, "values": {"sites": {"Rb": {"Vzz_1e21_V_per_m2": -0.43, "asymmetry": 0.98, "isotope": "87Rb", "quadrupole_coupling_size_MHz": 1.39, "highest_NQR_line_MHz": 0.796}, "Ni": {"Vzz_1e21_V_per_m2": -0.85, "asymmetry": 0.68, "isotope": "61Ni", "quadrupole_coupling_size_MHz": 3.32, "highest_NQR_line_MHz": 1.78}, "Pu1": {"Vzz_1e21_V_per_m2": null}, "Pu2": {"Vzz_1e21_V_per_m2": null}, "Pu3": {"Vzz_1e21_V_per_m2": null}, "O1": {"Vzz_1e21_V_per_m2": 6.83, "asymmetry": 0.5, "isotope": "17O", "quadrupole_coupling_size_MHz": 4.23, "highest_NQR_line_MHz": 1.21}, "O2": {"Vzz_1e21_V_per_m2": 5.26, "asymmetry": 0.45, "isotope": "17O", "quadrupole_coupling_size_MHz": 3.26, "highest_NQR_line_MHz": 0.943}, "O3": {"Vzz_1e21_V_per_m2": 6.88, "asymmetry": 0.35, "isotope": "17O", "quadrupole_coupling_size_MHz": 4.26, "highest_NQR_line_MHz": 1.25}, "O4": {"Vzz_1e21_V_per_m2": 5.87, "asymmetry": 0.64, "isotope": "17O", "quadrupole_coupling_size_MHz": 3.63, "highest_NQR_line_MHz": 1.02}, "O5": {"Vzz_1e21_V_per_m2": 5.95, "asymmetry": 0.52, "isotope": "17O", "quadrupole_coupling_size_MHz": 3.68, "highest_NQR_line_MHz": 1.05}, "O6": {"Vzz_1e21_V_per_m2": 4.09, "asymmetry": 0.85, "isotope": "17O", "quadrupole_coupling_size_MHz": 2.53, "highest_NQR_line_MHz": 0.686}}}, "ground_state": {"method": "r²SCAN+U", "program": "our DFT code", "energy_above_hull_meV_per_atom": 82, "magnetic_order": "ferromagnetic"}, "notes_on_the_results": {"notes": ["In 10²¹ V/m², Vzz comes out as −59.3 (asymmetry 0.92) at Pu1, +69.5 (asymmetry 0.53) at Pu2 and +75.5 (asymmetry 0.59) at Pu3. That isn't given as a value, since the f shell may be partly filled, and this calculation can't be relied on for which of its orbitals are filled.", "Where the asymmetry is near 1, Vzz's sign and axis say little.", "The remaining notes are on the crystal's structure and ground state.", "The crystal's relaxation began in space group R-3m with 18 atoms in the primitive cell, and didn't keep that symmetry.", "The ground state's moments on plutonium are the spins alone, without the orbital moments that spin–orbit coupling brings. The real moments on plutonium, and their order, may be quite different, or they may vanish.", "The electrons with a U may settle in several states, and this is the lowest that a search found in this cell."]}, "run_times": {"this_property": ["Our DFT code, r²SCAN+U single point with electric field gradients (18 atoms, 144 k-points, spin-polarised): 86 s on 16 vCPUs (Intel Xeon)."]}}